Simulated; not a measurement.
{"formula": "LaRuSiN", "space_group": "P4/nmm", "property": "electric field gradients and quadrupole couplings", "method": {"name": "r²SCAN", "program": "dft", "known_error": "In our tests on 74 crystals, 83 quadrupole couplings of various elements lay typically 10% from the measured ones, and within 25% four times in five, though small ones can be far off."}, "notes": ["The gradients are for atoms at rest. Vzz is the tensor's principal value of largest size. A coupling is the size of eQVzz/h, for the isotope's tabulated quadrupole moment Q (Stone, IAEA, INDC(NDS)-0833, 2021)."], "caution": "Some of these results are doubtful; see the notes after them.", "structure": {"origin_choice": 2, "cell": {"a": 4.042, "c": 8.143}, "sites": [["La", "2c", 0.25, 0.25, 0.3389], ["Ru", "2a", 0.75, 0.25, 0], ["Si", "2c", 0.25, 0.25, 0.8525], ["N", "2c", 0.25, 0.25, 0.6346]], "relaxed_in": "r²SCAN", "starting_structure": "a calculated one from the Alexandria database"}, "values": {"sites": {"La": {"Vzz_1e21_V_per_m2": -19.6, "asymmetry": 0.0, "isotope": "139La", "quadrupole_coupling_size_MHz": 97.4, "highest_NQR_line_MHz": 20.9}, "Ru": {"Vzz_1e21_V_per_m2": 12.2, "asymmetry": 0.0, "isotope": "101Ru", "quadrupole_coupling_size_MHz": 135, "highest_NQR_line_MHz": 40.6}, "Si": {"Vzz_1e21_V_per_m2": -0.53, "asymmetry": 0.0}, "N": {"Vzz_1e21_V_per_m2": -1.0, "asymmetry": 0.0, "Vzz_axis": "along c (towards a neighbouring Si)", "isotope": "14N", "quadrupole_coupling_size_MHz": 0.495, "highest_NQR_line_MHz": 0.371}}}, "ground_state": {"method": "r²SCAN", "program": "dft", "energy_above_hull_meV_per_atom": 0, "magnetic_order": "none"}, "notes_on_the_results": {"notes": ["By Löwdin's projections, N's p orbital along the axis of Vzz holds 1.40 electrons, and the two across it 1.42 each on average. These counts move charge from anions to cations, so they compare only between sites with like neighbours, and to about 0.03 electron. In our tests an imbalance of under 0.2 electron followed the gradient poorly.", "At La, Ru and Si, a coarser mesh of k-points may change the gradient by up to a quarter, or by 0.04 × 10²¹ V/m² where it is small."]}, "run_times": {"this_property": ["r²SCAN single point with electric field gradients (8 atoms, 2,744 k-points): 12 s on 16 vCPUs (AMD EPYC).", "r²SCAN single point with electric field gradients (8 atoms, 1,440 k-points): 23 s on 4 vCPUs (AMD EPYC).", "r²SCAN single point (8 atoms, 648 k-points): 17 s on 4 vCPUs (AMD EPYC).", "Together these used 5.9 vCPU-minutes."]}}